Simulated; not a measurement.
{"material": "amorphous As₃₇Te₆₃", "nominal_atomic_percent": {"As": 37.0, "Te": 63.0}, "how_its_cells_were_made": "A learned potential (a NEP) cooled 6 melts of about 100 atoms (starting temperature 1200 K) at 0.7 K/ps, under 0.3 GPa, and another, PET-MAD, annealed them. VASP, in r²SCAN+rVV10 without spin, then relaxed each glass's atoms and volume at 0 K. The melts were cooled under a load, which was chosen to bring six trial glasses near their measured densities. So fast a quench leaves more disorder than a real glass has, and the composition may really crystallise or unmix.", "cell": "Number 6 of 6. One cell's values scatter about the glass's.", "atoms_in_the_cell": {"As": 38, "Te": 64}, "structure": {"method": "A learned potential's quench, last relaxed in r²SCAN+rVV10 by our DFT code.", "cubic_cell_side_angstrom": 15.063, "positions_angstrom": {"As": [[6.56, 2.05, 6.36], [2.59, 12.36, 5.79], [8.23, 11.57, 5.64], [12.56, 0.74, 8.42], [6.46, 10.32, 9.71], [2.25, 13.25, 13.05], [1.5, 6.87, 7.92], [4.35, 11.18, 0.19], [4.17, 5.17, 8.92], [8.55, 13.95, 6.3], [12.42, 10.86, 10.11], [11.01, 10.47, 12.12], [13.44, 8.17, 1.58], [6.02, 7.44, 6.17], [3.91, 8.1, 3.03], [3.24, 14.85, 11.46], [9.38, 5.43, 4.57], [3.16, 10.44, 3.43], [0.55, 15.06, 13.58], [5.1, 11.71, 2.5], [5.48, 1.04, 8.48], [8.07, 8.62, 12.03], [11.38, 6.8, 1.22], [5.18, 5.08, 6.65], [7.21, 5.26, 1.19], [4.18, 8.04, 0.58], [5.14, 12.11, 8.57], [12.66, 11.37, 13.72], [12.48, 12.18, 6.22], [13.67, 14.69, 11.97], [1.03, 10.77, 7.0], [12.59, 3.04, 7.36], [3.67, 13.58, 0.05], [4.63, 10.27, 11.54], [14.64, 6.36, 6.4], [6.65, 8.52, 0.61], [13.53, 4.25, 3.7], [3.62, 2.14, 5.12]], "Te": [[1.41, 7.27, 3.03], [13.83, 6.26, 10.18], [11.75, 7.6, 12.28], [4.61, 5.4, 0.7], [6.93, 2.77, 0.2], [3.09, 4.75, 5.05], [14.36, 10.72, 5.02], [6.7, 4.91, 9.78], [5.64, 13.76, 11.64], [6.4, 14.79, 5.03], [14.46, 1.37, 10.15], [7.4, 13.69, 8.64], [14.6, 1.97, 3.03], [9.66, 12.97, 0.08], [10.59, 0.36, 1.05], [6.89, 4.97, 3.75], [0.78, 13.46, 2.44], [11.77, 4.19, 12.04], [14.13, 13.86, 0.36], [5.93, 14.56, 14.26], [8.16, 1.17, 2.09], [9.54, 1.42, 9.98], [2.5, 8.7, 6.41], [2.6, 10.88, 9.99], [11.91, 4.25, 1.56], [0.01, 3.77, 6.92], [3.37, 2.71, 8.73], [1.72, 3.52, 11.92], [10.06, 4.54, 9.91], [1.36, 10.85, 1.56], [10.57, 12.47, 9.12], [1.4, 0.77, 5.64], [9.84, 7.51, 10.18], [6.84, 9.8, 2.97], [14.49, 12.42, 10.8], [3.75, 1.93, 12.99], [9.51, 7.73, 14.08], [6.84, 10.74, 14.3], [9.62, 13.0, 12.33], [12.61, 7.02, 7.83], [0.75, 8.37, 10.0], [14.91, 10.22, 12.94], [9.71, 1.02, 12.81], [9.05, 2.29, 6.93], [4.0, 1.64, 2.61], [14.42, 7.61, 14.3], [6.36, 6.88, 12.93], [8.56, 6.88, 6.64], [10.15, 7.66, 3.41], [12.08, 10.39, 1.02], [2.7, 14.26, 7.6], [11.62, 13.66, 4.22], [14.78, 3.52, 13.83], [6.8, 2.18, 10.49], [9.72, 11.77, 3.47], [11.92, 2.48, 4.84], [4.99, 11.27, 6.14], [1.0, 5.47, 0.86], [5.57, 8.0, 8.76], [1.69, 2.42, 1.16], [9.62, 3.75, 13.71], [3.94, 7.71, 11.77], [9.53, 10.33, 7.56], [14.1, 14.02, 7.19]]}}, "density": {"method": "The volume that VASP's r²SCAN+rVV10 gave after the learned potential's quench.", "known_error": "It was about 4% under the measured density in 32 chalcogenide glasses and films.", "g_per_cm3": 5.35}, "thermal_conductivity": {"method": "Calculated by the harmonic theory of Allen and Feldman, in r²SCAN+rVV10 without spin, by our plane-wave PAW DFT code. That relaxed the cell's atoms again at its volume, to 0.003 eV/Å, and found its force constants by perturbation theory, at 300 eV and Γ. They were interpolated to 4×4×4 wavevectors. The long-ranged forces of the Born charges are left out in this cell, and the levels there are smeared by 0.05 eV. A mode's diffusivity sums its couplings to the others by the heat flux, and we gave that sum's delta function a Gaussian's standard deviation of 0.28 meV, which is four spacings of the lower half of the modes. The modes have Bose–Einstein statistics, and the structure is frozen at every temperature. Anharmonicity, the long free paths of sound waves, any electrons' heat and a film's interfaces are left out.", "known_error": "It usually reads low, and it failed its check on changes. For about 35 chalcogenide glasses and films at room temperature, it gave a median of about 0.75 of the measured value, and 0.6 to 1.15 for eight in ten. Most bulk selenides read about 0.7, as did Ge₂Sb₂Te₅, the best-measured film, while one laboratory's films and two Te-rich glasses mostly read high. It followed the changes among bulk Ge–Ga–Se glasses, but among like tellurides it did worse than assuming none. Other temperatures are unchecked, and many such glasses soften or crystallise below 600 K.", "at_300_k_w_per_m_k": 0.128, "along_x_y_and_z_at_300_k_w_per_m_k": [0.124, 0.136, 0.123], "by_temperature_w_per_m_k": {"100 K": 0.121, "150 K": 0.125, "200 K": 0.126, "250 K": 0.127, "300 K": 0.128, "400 K": 0.128, "500 K": 0.128, "600 K": 0.128}, "notes_on_the_results": {"cautions": ["Its response to a field was very uneven, or off by over 10% by the program's estimate, so it was run again without the field."]}}, "run_times": ["r²SCAN+rVV10 relaxation, perturbation theory with a field and Allen–Feldman sums in our DFT code (102 atoms): 3,218 s on 16 vCPUs (AMD EPYC).", "r²SCAN+rVV10 relaxation, perturbation theory and Allen–Feldman sums in our DFT code (102 atoms): 3,504 s on 16 vCPUs (AMD EPYC)."]}